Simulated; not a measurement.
{"formula": "Y8AgGe3Te4", "space_group": "R-3m", "property": "orbital make-up of the electronic states", "method": {"name": "r²SCAN+rVV10, with Löwdin's projections of the states", "program": "our DFT code", "known_error": "In our tests on 61 crystals, our DFT code and VASP agreed within 0.05 eV on a centre and 1 point on a share nine times in ten, but another choice of orbitals often changes a share by 10 to 60% of itself, and typically moves a centre by 0.1 eV, or by 0.3 for an early metal's d and 0.7 for a metal's p."}, "notes": ["Our DFT code projects the states on free atoms' orbitals, made orthogonal by Löwdin's method, and our own script averages over energy, so counts and shares are approximate.", "A shell's centre is the mean energy of the middle 80% of its filled states, over all its element's atoms, and its marks are the means around their 10% and 90% points. Its count includes its share of the bonds, so a formally empty shell has one too.", "Energies are from the Fermi level, and states are counted down to −12 eV, or −17 for Y 4d, Ge 4s, Ge 4p, Te 5s and Te 5p. A shell may have gaps between its marks, so its centre is a mean and needn't be a level. Weight in a distant band can pull a mark far out, and the centre too.", "Densities of states are of both spins, and are converged to about 5%, except beside narrow peaks and in dips. Those at the Fermi level are averaged over about 0.1 eV, so beside a steep edge they take in its tail.", "The rest of the states lies in shells that aren't named, such as most elements' outer s, or in no orbital, as between the atoms. Most metals' empty p shells aren't projected on, so their neighbours' counts and shares take in part of that weight.", "The d shell of Y is wide enough to take in part of the neighbours' states, so its weight in the filled states and at the Fermi level can be too high.", "These states are calculated without spin–orbit coupling, which would split Te 5p."], "values": {"filled_shells": {"Y 4d": {"electrons_per_atom": 2.0, "centre_eV": -2.54, "lower_mark_eV": null, "upper_mark_eV": -0.4}, "Ag 4d": {"electrons_per_atom": 9.7, "centre_eV": -5.56, "lower_mark_eV": -5.7, "upper_mark_eV": -5.4}, "Ge 4s": {"electrons_per_atom": 1.4, "centre_eV": -8.11, "lower_mark_eV": -8.4, "upper_mark_eV": -7.1}, "Ge 4p": {"electrons_per_atom": 3.3, "centre_eV": -1.67, "lower_mark_eV": -3.1, "upper_mark_eV": -1.0}, "Te 5s": {"electrons_per_atom": 1.6, "centre_eV": -12.13, "lower_mark_eV": -12.6, "upper_mark_eV": -11.5}, "Te 5p": {"electrons_per_atom": 4.5, "centre_eV": -3.79, "lower_mark_eV": -4.9, "upper_mark_eV": -2.4}}, "states_at_the_fermi_level_per_eV_per_atom": 0.43, "mean_states_per_eV_per_atom_in_ranges_from_the_fermi_level": {"−1.5 to 0 eV": 0.46, "−0.3 to 0 eV": 0.49, "0 to 0.3 eV": 0.43, "0 to 1.5 eV": 0.44}, "shares_at_the_fermi_level_percent": {"Y 4d": 78, "Ge 4p": 6, "Te 5p": 4, "Ag 4d": 1, "the rest": 11}, "states_at_the_fermi_level_per_eV_per_atom_of_its_element": {"Y 4d": 0.68, "Ag 4d": 0.062, "Ge 4s": 0.002, "Ge 4p": 0.13, "Te 5s": 0.005, "Te 5p": 0.065}}, "structure": {"cell": {"a": 8.457, "c": 21.229}, "sites": [["Y", "6c", 0, 0, 0.2606], ["Y", "18h", 0.1617, 0.8383, 0.5912], ["Ag", "3a", 0, 0, 0], ["Ge", "9e", 0.5, 0, 0], ["Te", "3b", 0, 0, 0.5], ["Te", "9d", 0.5, 0, 0.5]], "relaxed_in": "r²SCAN+rVV10", "starting_structure": "a calculated one from the Alexandria database"}, "ground_state": {"method": "r²SCAN+rVV10", "program": "our DFT code", "energy_above_hull_meV_per_atom": 57, "magnetic_order": "none"}, "notes_on_the_results": {"notes": ["Part of Y 4d lies far down, among the s bands, which pull its lower mark down to −7.5 eV, so that isn't given as a value.", "Within 1.5 eV of the Fermi level the density of states, per eV and atom and averaged over about 0.1 eV, is highest (1.01) at −1.45 eV. It stays above half of that from −2.03 to −0.93 eV, which reaches beyond those 1.5 eV. Within 1.5 eV of the Fermi level it is lowest (0.076) at −0.55 eV."]}, "run_times": {"this_property": ["Our DFT code, r²SCAN+rVV10 single point with density of states (16 atoms, 5×5×5 k-mesh, 10×10×10 k-mesh for the density of states): 83 s on 16 vCPUs (Intel Xeon)."]}}